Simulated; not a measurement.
{"formula": "MgV3(P2O7)2", "space_group": "P2_1/c", "property": "orbital make-up of the electronic states", "method": {"name": "r²SCAN+U (U = 1 eV on V), with Löwdin's projections of the states", "program": "our DFT code", "known_error": "In our tests on eleven compounds of Cr to Ni, VASP's U, which acts on other orbitals than our DFT code's, gave the d states 1 to 9 points more of the valence edge, in one made the lowest empty state another band's, and moved the d states' centre up by up to 0.4 eV and the anion's p down by up to 0.6 in the five where those were compared, while another choice of orbitals often changes a share by 10 to 60% of itself."}, "notes": ["Our DFT code projects the states on free atoms' orbitals, made orthogonal by Löwdin's method, and our own script averages over energy, so counts and shares are approximate.", "A shell's centre is the mean energy of the middle 80% of its filled states, over all its element's atoms, and its marks are the means around their 10% and 90% points. Its count includes its share of the bonds, so a formally empty shell has one too.", "What a shell has below the lowest energy that is counted, as in the 2s bands of N, O and F, is left out, so its count can be short.", "Energies are from the valence-band top, and states are counted down to −12 eV. A shell may have gaps between its marks, so its centre is a mean and needn't be a level. Weight in a distant band can pull a mark far out, and the centre too.", "The U lowers the filled states of the shell that it acts on and raises the empty ones, so these figures depend on its size.", "The shares of the highest filled and the lowest empty state are means over any states that are degenerate with them. Those within 0.3 eV can differ, since a flatter band nearby can outweigh that state.", "The remaining notes are on the crystal's structure and ground state.", "In our tests on oxides, the gap in r²SCAN with a U missed measured ones by 0.5 eV on average, and was about as often too wide as too narrow.", "r²SCAN+U can choose the wrong magnetic order, or give one to a crystal that really has none."], "caution": "Some of these results are doubtful; see the notes after them.", "values": {"filled_shells": {"V 3d": {"electrons_per_atom": 3.5, "centre_eV": -1.03, "lower_mark_eV": -6.2, "upper_mark_eV": -0.1}, "P 3p": {"electrons_per_atom": 1.0, "centre_eV": -8.06, "lower_mark_eV": -9.6, "upper_mark_eV": -5.3}, "O 2p": {"electrons_per_atom": 4.9, "centre_eV": -5.92, "lower_mark_eV": -9.0, "upper_mark_eV": -3.7}}, "shares_within_0.3_eV_of_the_valence_band_top_percent": {"V 3d": 90, "O 2p": 8, "P 3p": 1, "the rest": 1}, "shares_within_0.3_eV_of_the_conduction_band_bottom_percent": {"V 3d": 41, "O 2p": 4, "P 3p": 3, "the rest": 51}, "shares_of_the_highest_filled_state_percent": {"V 3d": 88, "O 2p": 10, "P 3p": 1, "the rest": 1}, "shares_of_the_lowest_empty_state_percent": {"V 3d": 9, "O 2p": 2, "P 3p": 1, "the rest": 88}}, "structure": {"cell": {"a": 7.234, "b": 7.388, "c": 9.718, "beta": 112.12}, "sites": [["Mg", "2a", 0, 0, 0], ["V", "2b", 0.5, 0, 0], ["V", "4e", 0.3203, 0.1373, 0.4849], ["P", "4e", 0.0806, 0.0887, 0.6986], ["P", "4e", 0.3567, 0.7046, 0.1822], ["O", "4e", 0.1328, 0.5507, 0.8283], ["O", "4e", 0.1246, 0.2355, 0.6053], ["O", "4e", 0.1538, 0.6, 0.1544], ["O", "4e", 0.2025, 0.1127, 0.8677], ["O", "4e", 0.2942, 0.6173, 0.5987], ["O", "4e", 0.471, 0.5867, 0.1134], ["O", "4e", 0.461, 0.7141, 0.3496]], "relaxed_in": "r²SCAN+U (U = 1 eV on V)", "starting_structure": "a calculated one from the Materials Project"}, "ground_state": {"method": "r²SCAN+U", "program": "our DFT code", "energy_above_hull_meV_per_atom": 56, "magnetic_order": "antiferromagnetic"}, "notes_on_the_results": {"notes": ["The rest of the states lies in shells that aren't named, such as most elements' outer s, or in no orbital, as between the atoms. At the conduction-band bottom it is so large that the named shells are a poor description. Most metals' empty p shells aren't projected on, so their neighbours' counts and shares take in part of that weight."]}, "run_times": {"this_property": ["Our DFT code, r²SCAN+U single point with density of states (88 atoms, 3×3×3 k-mesh, 6×6×6 k-mesh for the density of states, spin-polarised): 19 min on 16 vCPUs (AMD EPYC)."]}}